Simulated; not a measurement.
{"formula": "BaTaNbS6", "space_group": "P3", "property": "dielectric response", "method": {"name": "r²SCAN perturbation theory for the field, and r²SCAN+rVV10 finite displacements for the vibrations, at 0 K", "program": "dft", "known_error": "In our tests against measurements, in r²SCAN, electronic permittivities over 5, in transition metals' compounds, were typically 16% too high (12 crystals), and static ones under 20 in those compounds were 13% off (10, mostly measured at room temperature)."}, "notes": ["In our tests on crystals that have gaps under 1.5 eV and no Pb or Bi, the electronic permittivity was up to 40% off.", "The indices and the reflectance, at normal incidence, hold well below the gap and above the vibrations, and the polarisability is by Clausius and Mossotti's relation. A single permittivity is a mean over directions, and the single index and the reflectance follow from the mean electronic permittivity. The principal indices are listed lowest first, and the birefringence is their spread.", "Tensors have x along a and y in the plane of a and b, and a Born tensor is that of the atom at its site's listed position, with a row for each direction of the field. An element's sites are numbered in the structure's order.", "The listed frequencies are harmonic, at Γ and transverse, with each degenerate set given once. Stability away from Γ wasn't calculated.", "The static permittivity is for a cell that keeps its shape, so it leaves out any part from a piezoelectric strain.", "The values leave out spin–orbit coupling.", "The remaining notes are on the crystal's structure and ground state.", "The gap in r²SCAN+rVV10 is typically 20 to 30% too narrow, by our tests."], "caution": "Some of these results are doubtful; see the notes after them.", "structure": {"cell": {"a": 6.335, "c": 6.305}, "sites": [["Ba", "1a", 0, 0, 0], ["Ta", "1b", "1/3", "2/3", 0.3879], ["Nb", "1c", "2/3", "1/3", 0.4125], ["S", "3d", 0.0043, 0.3545, 0.6054], ["S", "3d", 0.478, 0.4741, 0.1413]], "relaxed_in": "r²SCAN+rVV10", "starting_structure": "a calculated one from the Alexandria database"}, "values": {"static_permittivity": 18.8, "electronic_permittivity": 8.37, "ionic_permittivity": 10.4, "refractive_index": 2.89, "principal_refractive_indices": [2.447, 3.091, 3.091], "birefringence": 0.645, "reflectance_below_the_gap": 0.236, "electronic_polarisability_Å3_per_formula_unit": 37.2, "static_permittivity_tensor": [[20.7, 0, 0], [0, 20.7, 0], [0, 0, 14.9]], "electronic_permittivity_tensor": [[9.56, 0, 0], [0, 9.56, 0], [0, 0, 5.99]], "born_charges_e": [{"site": "Ba", "mean": 3.1, "tensor": [[3.05, -0.04, 0], [0.04, 3.05, 0], [0, 0, 3.19]]}, {"site": "Ta", "mean": 5.46, "tensor": [[6.74, 0.48, 0], [-0.48, 6.74, 0], [0, 0, 2.9]]}, {"site": "Nb", "mean": 4.61, "tensor": [[5.89, -0.39, 0], [0.39, 5.89, 0], [0, 0, 2.06]]}, {"site": "S1", "mean": -2.34, "tensor": [[-3.65, -1.13, -0.54], [-1.3, -1.97, 0.57], [-0.39, 0.63, -1.4]]}, {"site": "S2", "mean": -2.05, "tensor": [[-2.83, 0.62, 0.09], [0.82, -2.0, -0.05], [-0.03, -0.17, -1.31]]}], "infrared_active_frequencies_cm-1": [50, 58, 59, 100, 122, 128, 142, 196, 254, 281, 301, 304, 347, 361, 369, 406], "permittivity_that_each_adds": [1.28, 1.34, 1.91, 0.2, 0.01, 0.36, 0.02, 1.47, 1.48, 1.16, 0.74, 0.06, 0.22, 0.12, 0.01, 0.0], "other_optical_frequencies_cm-1": [], "highest_polar_longitudinal_frequency_cm-1": 406}, "ground_state": {"method": "r²SCAN+rVV10", "program": "dft", "energy_above_hull_meV_per_atom": 69, "magnetic_order": "none"}, "notes_on_the_results": {"notes": ["The least direct gap is only 1.48 eV in r²SCAN+rVV10, whose gaps are usually too narrow, so the electronic permittivity and the figures that grow with it may be too large. In our tests r²SCAN's ε∞ was 7% above measurement in GaAs, but 29% in Cu₂O, whose band edge has d states.", "Of the 10.4 that the ions add to the mean permittivity, 1.91 comes from the vibration at 59 cm⁻¹ (kinetic energy 48% Ba and 42% S), 1.48 from that at 254 cm⁻¹ (89% S) and 1.47 from that at 196 cm⁻¹ (86% S). The lowest vibration that adds 0.1 or more is at 50 cm⁻¹ (42% Nb, 31% Ta and 19% S), and adds 1.28. The polar vibrations' mean frequency, weighted by what each adds and taken over inverse squares, is 81 cm⁻¹.", "The lowest optical vibration's kinetic energy is 42% Nb, 31% Ta and 19% S, and the highest one's 98% S.", "The remaining notes are on the crystal's structure and ground state.", "The crystal's relaxation moved far from the starting structure."]}, "run_times": {"this_property": ["r²SCAN+rVV10 finite-difference Γ-point phonons with their ground state (9 atoms, 5×5×5 k-mesh): 55 s on 16 vCPUs (AMD EPYC).", "r²SCAN DFPT permittivity and Born charges with their ground state (9 atoms, 5×5×5 k-mesh, further k-points of its own for the field's response): 12 s on 16 vCPUs (Intel Xeon).", "Together these used 18 vCPU-minutes."]}}